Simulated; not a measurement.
{"material": "amorphous Ti₆₃Hf₃₇ oxide", "family": "amorphous high-κ oxides", "design": {"base": "Hf", "second": "Ti", "second_percent": 63, "third": null, "third_percent": 0, "fourth": null, "fourth_percent": 0, "nitrogen": 0}, "nominal_atomic_percent": {"Hf": 12.33, "O": 66.67, "Ti": 21.0}, "method": "One cell of this glass, which learned potentials quenched from the melt and DFT then relaxed. One cell's values scatter about the glass's. Springs kept the hot anions from pairing. So fast a quench leaves more disorder than a real glass has, and the composition may really crystallise or unmix. VASP then calculated the cells in r²SCAN+rVV10 at one k-point, without spin. A cell counts as relaxed if no force is over 0.15 eV/Å. A learned potential proposes how the ions follow a strain or a field, and directions in which it slides are pinned. That can leave one cell's modulus a fifth too high. The moduli are Voigt's averages, an upper bound. Neighbours are counted within 1.32 times the cation's usual distance to its three nearest anions, and their means are over the cations. The mean bond length averages each kind of bond's median. The formation energy is from the elements' crystals and molecules, whose runs had their own cutoff and k-meshes, with no correction. The electrons' responses are plain r²SCAN's. The spectrum is of independent electrons on a finer mesh, with the empty bands raised by HSE06's shift. Tauc's line is fitted where α is 30,000 to 200,000 per cm, and no gap is given where it ends well below the cells' lowest transitions. The index is at 633 nm, from ε∞ in a finite field, with that spectrum's dispersion.", "check_against_measurements": {"summary": "Against measurements on dense films and bulk glasses of oxides and oxynitrides, this method's mean error, and its root-mean-square error in a change, were: density 1% low and 5% (45 cases); Young's modulus 18% low and 21% (29 cases); index 1% high and 3% (34 cases); dielectric constant κ 3% low and 37% (76 cases); Tauc gap 13% low and 23% (31 cases, and 1 with no value). Over amorphous materials of all sorts, they were 1% high and 2% for 50 bond lengths, and 1% high and 13% for 53 coordination numbers. No formation energy or thermal conductivity was compared.", "properties": {"density": {"bar": "met", "least_change_taken_as_resolved": "12%"}, "Young's modulus": {"bar": "missed, with an error in a change of 21% (23% among films), against a bar of 11% and 64% for predicting no change", "least_change_taken_as_resolved": "26%"}, "refractive index": {"bar": "missed, with an error in a change of 4.1% among films, against a bar of 3.5% and 19% for predicting no change", "least_change_taken_as_resolved": "7%"}, "dielectric constant κ": {"bar": "missed, with an error in a change of 37% (45% among films), against a bar of 15% and 90% for predicting no change", "least_change_taken_as_resolved": "57%"}, "Tauc gap": {"bar": "missed, with an error in a change of 23%, against a bar of 9% and 39% for predicting no change", "least_change_taken_as_resolved": "26%"}, "mean bond length": {"bar": "missed, with an error in a change of 2.7% among films, against a bar of 2% and 22% for predicting no change", "least_change_taken_as_resolved": "4%"}, "mean coordination number": {"bar": "missed, with an error in a change of 13% (15% among films), against a bar of 10% and 69% for predicting no change", "least_change_taken_as_resolved": "17%"}}}, "atoms_in_the_cell": {"Hf": 12, "O": 66, "Ti": 21}, "density_g_per_cm3": 6.055, "mean_coordination": 5.818, "mean_bond_length_angstrom": 2.005, "formation_energy_ev_per_atom": -3.436, "failures": ["It gave no elastic constants. They came out unstable, which this method's noise can cause."], "structure_from_the_learned_potential": {"cubic_cell_side_angstrom": 10.489, "positions_angstrom": {"Hf": [[5.793, 0.523, 2.367], [6.748, 3.575, 8.362], [5.175, 1.18, 9.647], [9.649, 10.143, 5.474], [1.157, 1.653, 10.087], [8.555, 6.395, 9.037], [10.063, 2.894, 7.078], [6.519, 7.799, 3.794], [9.83, 0.69, 2.243], [2.608, 3.483, 4.43], [9.138, 6.797, 5.666], [0.747, 5.064, 1.101]], "O": [[0.681, 10.104, 3.675], [10.437, 8.331, 5.205], [3.221, 1.506, 10.454], [3.336, 3.822, 6.3], [1.355, 4.28, 3.009], [3.955, 10.286, 2.75], [4.192, 10.204, 8.758], [7.312, 2.757, 10.119], [1.041, 4.25, 7.911], [5.92, 10.214, 0.392], [1.157, 6.524, 10.024], [4.936, 7.886, 7.108], [3.134, 5.275, 8.784], [9.76, 2.357, 3.554], [0.49, 0.842, 6.368], [5.465, 6.686, 2.316], [8.625, 0.099, 3.861], [0.07, 6.144, 4.249], [2.316, 7.528, 4.017], [7.583, 7.153, 0.501], [4.181, 1.344, 6.537], [9.88, 2.226, 0.706], [2.118, 1.866, 8.117], [7.766, 1.524, 2.034], [7.71, 6.84, 7.223], [10.051, 1.589, 8.648], [8.851, 4.714, 5.42], [8.222, 0.123, 10.001], [9.466, 5.22, 10.421], [2.875, 7.8, 8.946], [1.292, 1.013, 1.624], [6.835, 9.219, 2.355], [8.214, 6.736, 3.354], [1.848, 3.586, 0.23], [4.588, 7.864, 4.409], [10.374, 6.942, 1.807], [2.579, 6.183, 1.587], [7.189, 4.763, 1.4], [4.67, 3.127, 8.888], [9.324, 8.269, 9.538], [7.85, 8.401, 5.275], [9.505, 4.47, 2.214], [9.372, 9.343, 1.396], [3.212, 2.453, 2.693], [4.805, 7.292, 10.38], [0.674, 10.076, 9.868], [8.754, 9.652, 7.279], [6.663, 8.652, 8.95], [6.164, 1.234, 4.276], [2.43, 1.404, 4.727], [3.861, 5.0, 3.893], [10.157, 6.542, 7.522], [7.225, 3.55, 3.665], [2.325, 6.595, 6.524], [6.156, 9.994, 6.267], [0.757, 3.513, 5.406], [6.657, 5.413, 9.297], [2.641, 9.458, 6.274], [1.538, 8.775, 1.74], [6.49, 1.47, 8.077], [6.386, 6.12, 5.028], [5.286, 2.109, 1.131], [4.417, 4.758, 0.587], [8.653, 4.04, 7.946], [8.523, 1.814, 5.927], [6.203, 3.398, 6.372]], "Ti": [[8.012, 1.92, 4.151], [3.156, 6.393, 10.224], [5.9, 1.288, 6.272], [7.505, 9.14, 0.378], [6.984, 4.507, 5.134], [5.905, 5.791, 0.548], [3.653, 2.993, 1.016], [4.581, 8.484, 8.853], [3.051, 3.545, 7.983], [0.348, 8.448, 0.486], [2.402, 0.733, 6.509], [6.964, 8.616, 7.113], [0.728, 7.937, 3.439], [8.241, 3.076, 1.07], [10.25, 4.306, 4.014], [3.439, 7.881, 5.901], [1.403, 6.078, 8.005], [3.761, 6.521, 3.062], [8.566, 6.083, 1.748], [9.502, 10.228, 8.885], [2.358, 0.511, 3.04]]}}, "structure_relaxed_by_dft": {"cubic_cell_side_angstrom": 10.485, "positions_angstrom": {"Hf": [[5.704, 0.635, 2.311], [6.775, 3.574, 8.385], [5.038, 1.134, 9.536], [9.551, 10.081, 5.481], [1.18, 1.692, 10.124], [8.643, 6.362, 9.002], [10.115, 2.862, 7.093], [6.534, 7.903, 3.761], [9.784, 0.72, 2.275], [2.678, 3.393, 4.353], [9.001, 6.733, 5.604], [0.773, 5.046, 1.142]], "O": [[0.478, 10.002, 3.751], [10.362, 8.242, 5.295], [3.192, 1.485, 10.461], [3.327, 3.768, 6.229], [1.372, 4.179, 3.001], [3.954, 10.257, 2.673], [4.067, 10.124, 8.701], [7.483, 2.866, 10.123], [1.055, 4.213, 7.899], [5.799, 10.218, 0.352], [1.21, 6.394, 10.007], [4.949, 7.852, 7.114], [3.158, 5.225, 8.728], [9.695, 2.369, 3.562], [0.437, 0.787, 6.372], [5.5, 6.721, 2.343], [8.54, 0.112, 3.855], [0.096, 6.089, 4.28], [2.331, 7.613, 4.039], [7.599, 7.214, 0.488], [4.138, 1.353, 6.547], [9.92, 2.255, 0.787], [2.078, 1.858, 8.08], [7.748, 1.526, 2.025], [7.729, 6.903, 7.257], [10.054, 1.593, 8.694], [8.821, 4.634, 5.364], [8.226, 0.1, 10.041], [9.472, 5.247, 10.476], [2.829, 7.702, 8.862], [1.334, 1.074, 1.772], [6.771, 9.317, 2.322], [8.323, 6.952, 3.316], [1.894, 3.599, 0.255], [4.639, 7.864, 4.445], [10.44, 6.954, 1.807], [2.596, 6.167, 1.608], [7.212, 4.855, 1.43], [4.662, 3.118, 8.872], [9.502, 8.223, 9.532], [7.826, 8.491, 5.307], [9.503, 4.527, 2.269], [9.362, 9.343, 1.427], [3.638, 2.704, 2.689], [4.764, 7.309, 10.386], [0.677, 10.136, 9.992], [8.724, 9.668, 7.355], [6.625, 8.695, 8.977], [6.099, 1.243, 4.271], [2.409, 1.273, 4.557], [3.821, 5.098, 3.981], [10.152, 6.446, 7.486], [7.152, 3.526, 3.609], [2.34, 6.556, 6.483], [6.113, 10.014, 6.299], [0.788, 3.401, 5.396], [6.705, 5.434, 9.295], [2.629, 9.448, 6.221], [1.543, 8.895, 1.868], [6.474, 1.485, 8.094], [6.658, 6.206, 5.01], [5.367, 2.126, 0.928], [4.462, 4.814, 0.532], [8.673, 4.042, 7.909], [8.484, 1.762, 5.931], [6.219, 3.415, 6.372]], "Ti": [[7.937, 1.879, 4.182], [3.152, 6.299, 10.205], [5.86, 1.299, 6.277], [7.355, 9.189, 0.365], [6.954, 4.482, 5.077], [5.945, 5.865, 0.525], [3.753, 3.05, 0.968], [4.514, 8.432, 8.842], [3.042, 3.502, 7.923], [0.283, 8.513, 0.553], [2.344, 0.728, 6.374], [6.935, 8.634, 7.145], [0.657, 7.844, 3.549], [8.264, 3.13, 1.149], [10.281, 4.216, 4.041], [3.444, 7.861, 5.906], [1.421, 6.07, 7.983], [3.769, 6.564, 3.082], [8.593, 6.144, 1.743], [9.526, 10.248, 8.91], [2.202, 0.048, 2.954]]}}, "run_times": ["melt and quench on the learned potential PET-MAD-S 1.6 (with VASP's single points, to correct its pressure), 6 runs (99 to 102 atoms): 4,185 to 6,986 s each on 4 vCPUs (AMD EPYC, Intel Xeon).", "r²SCAN+rVV10 relaxation in VASP, 6 runs (99 to 102 atoms): 314 to 2,477 s each on 16 vCPUs (AMD EPYC, Intel Xeon).", "r²SCAN response to a field in VASP, 4 runs (99 to 102 atoms): 1,323 to 2,208 s each on 16 vCPUs (AMD EPYC).", "r²SCAN+rVV10 force constants in VASP, 4 runs (99 to 102 atoms): 725 to 1,186 s each on 16 vCPUs (AMD EPYC, Intel Xeon).", "r²SCAN+rVV10 elastic constants in VASP, 5 runs (99 to 102 atoms): 1,521 to 6,942 s each on 16 vCPUs (AMD EPYC).", "HSE06 levels in VASP, 4 runs (99 to 102 atoms): 213 to 322 s each on 16 vCPUs (AMD EPYC).", "r²SCAN optical spectrum in VASP, 4 runs (99 to 102 atoms): 622 to 1,019 s each on 16 vCPUs (AMD EPYC).", "r²SCAN+rVV10 elastic constants in VASP, with no result: 3,356 s on 16 vCPUs (Intel Xeon)."]}